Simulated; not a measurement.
{"step": "SiHOC(CH3)(CHC(CH3)(O))* → acac* + SiH*", "abbreviations": {"acac": "acetylacetonate, C5H7O2"}, "face": "PtSi(011)", "about": "Part of a network of reactions for the thermal atomic layer deposition of PtSi on itself. The slab was cut from the crystal at rev-vdW-DF2's lattice (a = 5.657, b = 3.626, c = 5.967 Å), and is 8.2 Å thick, with its lowest 50% of atoms held and Si outermost. In rev-vdW-DF2 it had the lowest surface energy of 37 endings of 9 low-index faces that aren't polar, each in its smallest cell, at chemical potentials midway between those of the film's equilibria with its two neighbouring solids. In rev-vdW-DF2's tests of this slab with Cl, CO and an adatom, a finer k-mesh than the energies' moved an energy of adsorption by up to 0.02 eV (1.4%), and more held layers by 0.11 eV (9.7%), where the percentages are of those energies' mean size.", "method": "Plane-wave PAW DFT in our DFT code. rev-vdW-DF2 made the structures and vibrations, from starts that learned potentials proposed, and r²SCAN+rVV10, optB88-vdW and RPBE are single points on those structures. optB88-vdW is close kin to rev-vdW-DF2, so their agreement shows little, and RPBE has no dispersion, so it binds large fragments too weakly. A star marks what is adsorbed. Each fragment is alone in its cell on a clean face, where a film that grows is crowded and rough. Energies are electronic, with no zero-point energy unless they say so. The slab is Pt48Si48, with its lowest 48 atoms held, in a cell of 1.58 nm² by 25 Å, with a dipole correction. Its k-mesh is 2×2 shifted for structures and 2×2 shifted for energies, which are extrapolated from a Gaussian smearing of 0.2 eV. Each energy had a search for lower electronic states. rev-vdW-DF2's also tested for a magnet, and the other methods have spin only where it found one. Wavenumbers are with the slab held still, so by the reduced mass the stretch of a bond to one of its atoms is too low, by up to about half where that atom is much the lighter. Reactants and products are each at their lowest found, and apart, from runs that aren't among those timed here. Atoms count as bonded within 1.22 times the sum of their covalent radii plus 0.1 Å, and hollows of different stacking aren't told apart.", "search": "The learned potential PET-MAD began 18 scans and 40 guesses with the bonds half made, and refined the lowest, which it also tried at 24 other places. Another learned potential climbed from 32 copies of the lowest tops. DFT tried 4 of the lowest paths, and a lower one may exist. Moves between sites and conformers are taken to be faster than the step. One calculator jumped between all these structures, which is the likely cause of any warning on its trajectory's energy.", "known_errors": ["Against 15 barriers of small molecules on Ru, Rh, Ir and NiAl, derived from measurements (three are those of functionals that match molecular beams, one of them RPBE), the mean absolute error was 0.41 eV (46% of the mean size) in rev-vdW-DF2, 0.50 (55%) in r²SCAN+rVV10, 0.35 (39%) in optB88-vdW and 0.16 (18%) in RPBE. On average rev-vdW-DF2 put the 7 from the gas 0.56 eV (77%) too low, the 5 splittings on the surface 0.29 eV (31%) too low and the 3 recombinations 0.28 eV (22%) too high. In rev-vdW-DF2, 29 differences between them of over 0.2 eV (0.87 on average) were 58% off, and 86% had the right sign. So rev-vdW-DF2 missed our pass mark (0.2 eV and 25%, with differences under 50% off and 85% right in sign). RPBE met it. Trends between faces are barely tested. No measured case had a halogen, a precursor or a large ligand, or was on Mo or a silicide.", "A random 162 steps were searched again on PET-MAD alone, about three times as hard and from another seed. In rev-vdW-DF2 its top was over 0.1 eV lower (about 14% of a typical barrier) in 24, and that much higher in 11. Only 10 of the lower ones were converged saddles that lead to the products, and those were at most 0.5 eV lower.", "As a test of the program alone, VASP made r²SCAN+rVV10 single points on the same structures for 1099 steps of smaller fragments without spin. Its barriers differed from our DFT code's by a mean 0.004 eV (0.6% of their mean size), and by at most 0.03."], "outcome": "The top is a saddle that was converged on DFT's forces, with a negative curvature along its mode. DFT relaxations from its two sides gave the structures before and after it. Those could stop at 0.05 eV/Å, so either may be a shelf and no true minimum.", "top_above_the_reactants_eV": {"rev-vdW-DF2": 1.55, "r²SCAN+rVV10": 1.77, "optB88-vdW": 1.54, "RPBE": 1.41, "range": "0.36 eV, 23% of their mean size (0.23 eV without RPBE)"}, "reaction_energy_eV": {"rev-vdW-DF2": 0.63, "r²SCAN+rVV10": 0.75, "optB88-vdW": 0.63, "RPBE": 0.34, "range": "0.41 eV, 70% of their mean size (0.12 eV without RPBE)", "signs": "agree"}, "rates": {"about": "By transition-state theory, at kT/h over the highest in free energy of the top and the two sides, with no tunnelling, diffusion or count of equivalent paths. Where two fragments meet, a constant is per site, and is to be multiplied by both coverages. The adsorbate's atoms vibrate harmonically on a rigid slab, with imaginary modes and those under 50 cm⁻¹ raised to that, which understates the entropy of what is loosely bound.", "°C": [200, 300, 400], "forward": {"rev-vdW-DF2_zero_point_change_to_the_top_eV": -0.1, "rev-vdW-DF2_prefactor_over_the_top_at_300_°C_per_s": "1.6e+14", "log10_rate_constant_per_s": {"rev-vdW-DF2": [-1.4, 1.5, 3.4], "r²SCAN+rVV10": [-3.8, -0.5, 1.8], "optB88-vdW": [-1.3, 1.5, 3.5], "RPBE": [0.1, 2.7, 4.5], "range": [3.9, 3.2, 2.7], "range_without_RPBE": [2.5, 2.0, 1.7]}}, "backward": {"rev-vdW-DF2_zero_point_change_to_the_top_eV": -0.03, "rev-vdW-DF2_prefactor_over_the_top_at_300_°C_per_s": "3.5e+12", "log10_rate_constant_per_s": {"rev-vdW-DF2": [3.0, 4.7, 5.9], "r²SCAN+rVV10": [1.9, 3.8, 5.1], "optB88-vdW": [3.1, 4.8, 5.9], "RPBE": [1.4, 3.4, 4.8], "range": [1.7, 1.4, 1.1], "range_without_RPBE": [1.2, 1.0, 0.8]}}}, "in_rev-vdW-DF2": {"apart": {"SiHOC(CH3)(CHC(CH3)(O))*": "O to 1 Si; C to 1 Si; Si to 1 Pt and 1 Si", "acac*": "O to 1 Si (×2)", "SiH*": "Si to 2 Pt and 1 Si"}, "along_the_path": {"before": {"eV_against_the_top_on_the_structures_mesh": -0.15, "parting_O14–Si15_Å": 1.86, "bonded": "O to 1 Si (×2); Si to 2 Pt"}, "top": {"eV_against_the_top_on_the_structures_mesh": 0.0, "parting_O14–Si15_Å": 2.4, "bonded": "O to 1 Si (×2); Si to 2 Pt"}, "after": {"eV_against_the_top_on_the_structures_mesh": -0.82, "parting_O14–Si15_Å": 3.98, "bonded": "O to 1 Si (×2); Si to 3 Pt and 2 Si"}}, "at_the_top": {"bonds_to_the_slab_Å": {"O6–Si(s)": [1.71], "O14–Si(s)": [1.77], "Si15–Pt(s)": [2.36, 2.37]}, "own_bonds_Å": {"C1–C5": 1.49, "C5–O6": 1.33, "C5–C7": 1.4, "C7–C9": 1.39, "C9–C10": 1.48, "C9–O14": 1.36, "Si15–H16": 1.5}, "bader_charge_e": -0.37, "bader_charges_e": {"C1": 0.02, "C5": 0.62, "O6": -1.37, "C7": -0.0, "C9": 0.54, "C10": 0.03, "O14": -1.36, "Si15": 1.52}, "work_function_eV": {"clean": 5.07, "with_it": 4.16}, "d_band_centre_of_the_bonded_atoms_when_clean_eV": -3.4, "moment_of_the_cell_μB": 0.41, "largest_move_of_a_slab_atom_Å": 0.24, "wavenumbers_cm-1": "78i 47 68 85 113 122 135 167 185 203 246 285 294 337 381 395 415 458 522 558 593 611 822 870 919 985 989 997 1013 1133 1226 1289 1324 1347 1352 1403 1404 1420 1440 1520 2067 2878 2882 2951 2960 3046 3047 3086", "structure_Å": "C1 0.00 0.00 2.73; H2 -0.47 0.42 1.82; H3 0.73 0.75 3.08; H4 -0.78 -0.14 3.49; C5 0.68 -1.27 2.38; O6 1.72 -1.15 1.55; C7 0.30 -2.51 2.91; H8 -0.43 -2.44 3.72; C9 0.67 -3.81 2.58; C10 0.25 -5.00 3.36; H11 -0.32 -4.73 4.26; H12 1.13 -5.60 3.64; H13 -0.37 -5.66 2.72; O14 1.41 -4.11 1.48; Si15 3.70 -3.79 0.85; H16 3.95 -2.94 2.07; Si(s) 1.88 -0.87 -0.12; Si(s) 0.77 -4.16 -0.17; Pt(s) 2.74 -2.95 -1.14; Pt(s) 4.82 -5.13 -0.74"}}, "run_times": ["a search for a fragment's poses with the learned potential PET-MAD (112 atoms): 359 s on 16 vCPUs (AMD EPYC).", "a search for a step's saddles with the learned potential PET-MAD (112 atoms): 2,031 s on 16 vCPUs (Intel Xeon).", "rev-vdW-DF2 search for a saddle and its ends in our DFT code, with the learned potential PET-MAD choosing the steps, 2 runs (112 atoms): 831 to 1,015 s each on 16 vCPUs (AMD EPYC, Intel Xeon).", "rev-vdW-DF2 relaxation of a slab in our DFT code (96 atoms): 43 s on 16 vCPUs (AMD EPYC).", "rev-vdW-DF2 single point on a slab in our DFT code, with a search for lower electronic states, 3 runs (96 to 112 atoms): 25 to 1,189 s each on 16 vCPUs (AMD EPYC, Intel Xeon).", "r²SCAN+rVV10 single point on a slab in our DFT code, with a search for lower electronic states, 2 runs (96 to 112 atoms): 137 to 628 s each on 16 vCPUs (AMD EPYC, Intel Xeon).", "optB88-vdW single point on a slab in our DFT code, with a search for lower electronic states, 2 runs (96 to 112 atoms): 42 to 319 s each on 16 vCPUs (AMD EPYC).", "RPBE single point on a slab in our DFT code, with a search for lower electronic states, 2 runs (96 to 112 atoms): 25 to 690 s each on 16 vCPUs (AMD EPYC, Intel Xeon).", "searches for saddles and their ends with a learned potential, and not DFT (112 atoms): 11 s on one shared H100.", "rev-vdW-DF2 force constants of an adsorbate by finite differences in our DFT code, 3 runs (112 atoms): 687 to 2,203 s each on 16 vCPUs (AMD EPYC, Intel Xeon)."]}